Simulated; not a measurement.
{"formula": "Cs2Gd2SeS3", "space_group": "P3m1", "property": "relaxed structure and formation energy", "method": {"name": "r²SCAN+rVV10", "program": "dft"}, "notes": ["A learned potential took the relaxation's first steps, and DFT finished it. No distortion of lower symmetry was looked for, except any that an order of spins or orbitals brings, so the crystal may be unstable against one.", "The hull is built from a list of measured and predicted phases of these elements, in the same method. Most of those were relaxed by a learned potential and then loosely by DFT, which in a few left the potential's cell as it was.", "A label such as Cs1 counts that element's sites, in the structure's order.", "Our list of phases has no other structure of this formula, so none was compared.", "Its gap is called direct or indirect in the zone of the magnetic cell, which is twice as large as the crystal's primitive cell and folds its bands.", "The gap in r²SCAN+rVV10 is typically 20 to 30% too narrow, by our tests.", "r²SCAN+rVV10 can choose the wrong magnetic order, or give one to a crystal that really has none."], "values": {"formation_energy_eV_per_atom": -2.105, "energy_above_hull_meV_per_atom": 3, "cohesive_energy_eV_per_atom": 4.86, "band_gap_eV": 2.23, "gap_is_direct": true, "least_direct_gap_eV": 2.23, "density_g_per_cm3": 5.23, "volume_Å3_per_atom": 30.01, "magnetic_order": "antiferromagnetic", "kind_of_order_is_decided_in_this_method": true, "net_moment_μB_per_formula_unit": 0.0, "dimensions_of_bonding": 3, "is_polar": true, "nearest_neighbours_Å": {"Gd–S": 2.8, "Gd–Se": 2.89, "Cs–S": 3.47}, "neighbours": {"Cs1": "6 S (3 at 3.47 and 3 at 3.48 Å) [CsS₆ trigonal prism]", "Cs2": "3 S at 3.48 Å and 3 Se at 3.53 Å [distorted CsS₃Se₃ trigonal prism]", "Gd1": "6 S (3 at 2.80 and 3 at 2.81 Å) [GdS₆ octahedron, angles 85 to 95°]", "Gd2": "3 S at 2.80 Å and 3 Se at 2.89 Å [GdS₃Se₃ octahedron, angles 86 to 95°]", "Se": "3 Gd at 2.89 Å and 3 Cs at 3.53 Å", "S1, S2 and S3": "3 Gd at 2.80 to 2.81 Å and 3 Cs at 3.47 to 3.48 Å"}, "lowest_mixture_of_other_formulas": [{"formula": "CsGdS2", "space_group": "P6_3/mmc", "share_of_atoms": 0.75, "formation_energy_eV_per_atom": -2.139}, {"formula": "CsGdSe2", "space_group": "P6_3/mmc", "share_of_atoms": 0.25, "formation_energy_eV_per_atom": -2.014, "structure_is_by_analogy": true}], "energy_above_that_mixture_meV_per_atom": 3}, "structure": {"cell": {"a": 4.14, "c": 16.174}, "sites": [["Cs", "1a", 0, 0, 0], ["Cs", "1b", "1/3", "2/3", 0.4927], ["Gd", "1c", "2/3", "1/3", 0.2462], ["Gd", "1c", "2/3", "1/3", 0.7539], ["Se", "1a", 0, 0, 0.6534], ["S", "1a", 0, 0, 0.3366], ["S", "1b", "1/3", "2/3", 0.1554], ["S", "1b", "1/3", "2/3", 0.8437]], "relaxed_in": "r²SCAN+rVV10", "before_relaxation": {"source": "a calculated one from the Open Quantum Materials Database", "space_group": "P3m1", "cell": {"a": 4.176, "c": 16.269}, "sites": [["Cs", "1a", 0, 0, 0], ["Cs", "1b", "1/3", "2/3", 0.4914], ["Gd", "1c", "2/3", "1/3", 0.2463], ["Gd", "1c", "2/3", "1/3", 0.7528], ["Se", "1a", 0, 0, 0.6526], ["S", "1a", 0, 0, 0.3356], ["S", "1b", "1/3", "2/3", 0.1566], ["S", "1b", "1/3", "2/3", 0.8417]]}}, "notes_on_the_results": {"notes": ["Through its 6 S, Gd1 shares edges with 6 Gd. Through its 3 Se and 3 S, Gd2 shares edges with 6 Gd. That count leaves out Cs.", "The formation energy is relative to bcc Cs, ferromagnetic hcp Gd, trigonal Se and orthorhombic S₈.", "The relaxed crystal is itself among the listed phases, one from OQMD."], "on_the_method": {"known_error": "On compounds with a large volume per atom in our tests, it missed measured formation enthalpies by 0.06 eV per atom and volumes by 1.7% on average. Its competing phases and elements may have used any of our builds. Put on one zero, their energies agreed within 0.13 meV per atom in nine of ten, but about one magnetic run in fifty ended in another state."}}, "run_times": {"relaxation_and_ground_state": ["The learned potential PET-OMat, first guess at the structure, which DFT may not use (8 atoms): 7 s on 4 vCPUs (AMD EPYC).", "r²SCAN+rVV10 single point, 11 runs (spin-polarised): from 11 s (8 atoms, 36 k-points, light settings) to 48 s (8 atoms, 225 k-points) on 4 vCPUs (Intel Xeon), summing to 3.8 min.", "r²SCAN+rVV10 single point, 9 runs (spin-polarised): from 8 s (16 atoms, 36 k-points, light settings) to 47 s (32 atoms, 72 k-points) on 16 vCPUs, summing to 3.5 min.", "r²SCAN+rVV10 relaxation (8 atoms, 72 k-points, spin-polarised, 5 steps): 13 s on 16 vCPUs (AMD EPYC).", "r²SCAN+rVV10 single point with band energies, 2 runs (16 atoms, 144 k-points, spin-polarised): 30 s (bands at 10 k-points) and 46 s (bands at 55 k-points) on 16 vCPUs (AMD EPYC).", "Together these used 94 vCPU-minutes."]}}